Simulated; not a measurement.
{"material": "amorphous SiO₂/largely crystalline HfO₂ with an oxide layer of 75% Ho and 25% Ce", "family": "dipole layers between amorphous silica and largely crystalline hafnia", "design": {"dopant": "Ho", "codopant": "Ce", "share": 25}, "added_cations_1e14_per_cm2": {"Ce": 1.81, "Ho": 5.44}, "method": "Learned potentials made this structure. NEP89 quenched the two films, and PET-MAD relaxed them, and then, with every mass set to 25 u, melted the middle of the stack at 5000 K, held it at 3200 K for 4.5 ps, cooled it to 1400 K in 9 ps and then to 100 K, and relaxed it. r²SCAN in our DFT code at 500 eV (PAW, Γ point, dipole correction) then relaxed it for up to 12 steps, towards 0.12 eV/Å. Atoms tagged 0 stayed where the potentials put them, and those tagged 2 moved as one body. The undoped stacks' and crystalline oxides' values were calculated beforehand in our DFT code, with the same PAW files. A threshold shift is the vacuum step of a blank, which is the same stack with a layer of HfO₂, less this stack's. The learned potential is poor for open 4f shells, so it melted Y in place of Ho, and only the DFT relaxation tells the two apart. There Ho is trivalent, with its 4f electrons held in the core, so their levels are left out of the gap.", "check_against_measurements": "This method missed its check: for six elements, differences between mean shifts were 0.32 V off, where 0.25 was allowed and predicting no change gives 0.44. That supports a large change's direction, and not its size. The other quantities are unchecked. No measured shift was compared for Ce. No measured shift was compared for Ho.", "limits": "There is no silicon channel, gate metal or fixed charge, and the layer was put at the interface by hand. The potentials have no explicit long-range electrostatics. PET-MAD's energies favour large dipoles more than r²SCAN's do, so it probably exaggerates differences between layers. The slab's free faces can set its gap. The melt's height is fixed by an assumed volume for each oxide, which the added thickness mostly repeats.", "note": "This is one small glass. Its step scatters from glass to glass by 0.6 to 1.2 V, depending on the layer, so only the mean of many is a prediction. A state's shares are as our DFT code divides it among the atoms, and another division would give other shares.", "caution": "Some of these results are doubtful; see the notes after them.", "zero_of_the_shifts": "The blank only adds HfO₂ to HfO₂, which should shift nothing, yet its vacuum step lies 0.26 ± 0.05 V from that of the stack with no layer, for an unknown cause. So the zero of these shifts is unsure by about that much, and those from the blank were mostly more negative than the measured ones.", "threshold_shift_of_all_cells_V": {"mean": -0.411, "standard_error": 0.067, "cells": 126, "mean_from_the_stack_with_no_layer": -0.133}, "r2SCAN": {"vacuum_step_hafnia_less_silica_eV": -0.934, "slab_gap_eV": 1.281, "highest_filled_state_shares": {"Si": 0.01, "O": 0.93, "Hf": 0.02, "Ho": 0.02, "Ce": 0.02}, "lowest_empty_state_shares": {"Si": 0.0, "O": 0.04, "Hf": 0.0, "Ho": 0.0, "Ce": 0.96}, "threshold_shift_V": -0.983, "largest_force_left_eV_per_angstrom": 0.901, "dopants": {"Ce": {"effective_coordination_number": 2.95, "oxygen_bond_angstrom": 2.071, "share_of_its_oxygens_on_Si": 0.5, "share_of_its_oxygens_on_Hf": 0.17}, "Ho": {"effective_coordination_number": 5.73, "oxygen_bond_angstrom": 2.261, "share_of_its_oxygens_on_Si": 0.23, "share_of_its_oxygens_on_Hf": 0.69}}, "Si_O_Si_bridges": 44, "oxygens_on_one_Si": 8, "O_O_bonds": 0}, "structure_from_the_learned_potentials": {"cell_angstrom": [10.5, 10.5, 29.0], "elements": "Si Si O O Si O Si O O O O O Si O O O Si O O O O Si O O Si O O O O O Si O O O O O O Si O O Si O O O Si O O O O O O Si O Si O O O Si O Si Si O Si Si Si Si Si O Si O Si O O O O Hf O Hf O O Hf O O Hf Hf Hf O Hf Hf O Hf O O O O O O O O Hf Hf O O O Hf Hf O Hf O O O O O Hf O O Hf Hf O O O Hf O O O O O Hf O O O Hf Hf O O O O Hf Hf Hf O O O O Ho O O Ho Ce O Ho Ce O O O Ho Ho O O O O O O O Ho", "tags": "111011001010100101001111001110011000111011100111001000000111101000000110222122221111121121111222212122212212221121122211112111211122212211212121111111111111111111111", "positions_angstrom": [[8.893, 7.175, 11.482], [0.266, 2.958, 11.726], [9.395, 7.61, 9.981], [8.092, 8.083, 7.673], [0.157, 2.553, 8.961], [10.296, 7.276, 12.356], [3.524, 4.917, 7.699], [3.116, 3.634, 6.754], [1.408, 9.505, 9.672], [4.098, 6.416, 5.207], [4.056, 2.982, 11.338], [0.769, 2.7, 5.778], [0.42, 8.678, 13.11], [2.774, 8.664, 6.177], [2.64, 6.227, 7.34], [7.709, 1.651, 9.627], [5.498, 5.743, 5.839], [0.228, 3.602, 10.206], [1.29, 6.825, 5.251], [4.812, 10.078, 5.771], [3.583, 6.25, 11.383], [4.754, 3.446, 9.957], [8.122, 5.752, 11.26], [3.313, 0.5, 10.777], [6.309, 0.128, 5.965], [5.06, 5.32, 7.346], [7.062, 6.774, 14.414], [5.347, 7.834, 12.47], [3.632, 4.392, 9.221], [6.863, 2.955, 7.408], [2.055, 2.389, 6.734], [5.143, 2.121, 9.096], [3.922, 3.815, 16.291], [10.346, 6.828, 7.592], [1.585, 2.335, 8.292], [8.13, 5.674, 8.686], [0.602, 9.872, 12.022], [8.228, 1.073, 11.098], [6.185, 4.236, 10.138], [6.619, 6.899, 5.783], [0.142, 10.216, 10.491], [0.019, 1.129, 9.688], [7.904, 8.146, 12.27], [3.594, 10.123, 8.206], [2.75, 7.057, 5.946], [7.005, 0.964, 12.1], [5.967, 6.802, 10.102], [3.942, 8.54, 10.239], [6.418, 1.572, 5.206], [9.166, 7.465, 5.351], [9.384, 2.064, 11.893], [3.431, 10.082, 6.6], [10.021, 4.987, 5.841], [7.791, 7.989, 6.066], [2.642, 0.963, 6.236], [6.151, 4.342, 5.232], [6.517, 0.387, 7.55], [6.705, 7.944, 13.375], [9.002, 10.143, 10.733], [3.05, 9.797, 9.722], [3.236, 1.669, 11.922], [9.66, 3.036, 7.761], [7.063, 5.582, 9.994], [9.029, 7.041, 8.512], [10.364, 6.546, 5.981], [6.956, 3.012, 5.775], [6.589, 1.735, 8.436], [8.534, 3.008, 5.379], [9.867, 3.431, 6.186], [0.346, 4.096, 12.863], [4.719, 7.358, 11.041], [7.341, 9.453, 5.513], [5.929, 7.331, 23.788], [8.322, 9.08, 21.781], [3.122, 0.33, 23.736], [2.484, 5.25, 16.328], [5.6, 2.081, 21.977], [9.738, 0.327, 22.266], [5.929, 0.331, 23.788], [3.072, 9.082, 21.779], [0.252, 7.231, 18.026], [8.468, 1.083, 14.733], [1.662, 7.132, 16.383], [2.972, 1.992, 19.725], [0.283, 3.757, 18.527], [7.073, 9.08, 23.366], [9.421, 0.335, 20.142], [8.135, 2.029, 19.684], [4.487, 7.331, 22.261], [2.798, 5.436, 14.354], [2.722, 9.086, 19.684], [1.617, 2.137, 18.166], [1.64, 0.325, 19.844], [5.6, 5.58, 21.976], [3.071, 2.082, 21.779], [0.68, 0.327, 23.792], [3.071, 5.584, 21.779], [4.073, 8.846, 18.187], [8.37, 3.832, 23.74], [8.074, 5.562, 19.576], [1.825, 5.578, 23.366], [5.929, 3.832, 23.79], [0.35, 9.079, 21.978], [6.922, 7.304, 19.917], [7.074, 5.58, 23.366], [1.824, 2.078, 23.366], [3.946, 5.812, 18.022], [7.074, 2.08, 23.367], [0.679, 3.829, 23.794], [3.12, 3.83, 23.734], [9.485, 3.869, 20.163], [9.343, 7.575, 16.601], [8.321, 2.082, 21.782], [5.423, 7.321, 18.561], [9.454, 2.166, 18.117], [3.121, 7.331, 23.737], [9.737, 7.328, 22.266], [4.488, 3.832, 22.262], [4.152, 0.264, 20.141], [1.668, 7.329, 19.781], [8.577, 3.937, 15.378], [2.76, 5.59, 19.745], [0.349, 5.578, 21.98], [6.873, 0.531, 19.274], [1.875, 8.093, 13.546], [9.422, 7.459, 19.749], [0.349, 2.079, 21.981], [5.241, 0.06, 17.712], [4.214, 3.858, 20.045], [1.688, 3.799, 20.007], [0.681, 7.328, 23.791], [1.826, 9.077, 23.365], [9.737, 3.828, 22.267], [0.726, 0.694, 16.194], [8.37, 7.331, 23.741], [8.37, 0.329, 23.739], [6.662, 5.783, 17.81], [8.034, 9.172, 19.488], [4.489, 0.332, 22.263], [0.256, 0.448, 18.288], [5.599, 9.081, 21.976], [7.052, 3.72, 19.394], [8.321, 5.582, 21.781], [1.215, 9.126, 17.994], [5.248, 3.931, 18.068], [6.659, 9.296, 14.266], [10.211, 9.161, 14.454], [6.055, 0.839, 14.014], [1.946, 5.902, 12.671], [1.386, 5.443, 18.164], [1.845, 9.191, 15.729], [9.838, 2.521, 14.904], [9.386, 5.346, 18.046], [4.286, 1.885, 18.094], [1.63, 2.069, 11.98], [8.1, 5.907, 16.086], [2.753, 1.961, 16.235], [6.364, 0.638, 16.251], [3.873, 1.303, 13.359], [1.074, 3.77, 16.2], [6.626, 8.843, 17.865], [9.1, 9.812, 17.894], [3.623, 10.487, 16.224], [4.21, 7.248, 20.199], [8.368, 9.591, 15.812]]}, "structure_after_r2SCAN": {"cell_angstrom": [10.5, 10.5, 29.0], "elements": "Si Si O O Si O Si O O O O O Si O O O Si O O O O Si O O Si O O O O O Si O O O O O O Si O O Si O O O Si O O O O O O Si O Si O O O Si O Si Si O Si Si Si Si Si O Si O Si O O O O Hf O Hf O O Hf O O Hf Hf Hf O Hf Hf O Hf O O O O O O O O Hf Hf O O O Hf Hf O Hf O O O O O Hf O O Hf Hf O O O Hf O O O O O Hf O O O Hf Hf O O O O Hf Hf Hf O O O O Ho O O Ho Ce O Ho Ce O O O Ho Ho O O O O O O O Ho", "tags": "111011001010100101001111001110011000111011100111001000000111101000000110222122221111121121111222212122212212221121122211112111211122212211212121111111111111111111111", "positions_angstrom": [[8.777, 7.198, 11.421], [0.16, 3.03, 11.701], [9.34, 7.652, 9.957], [8.092, 8.083, 7.673], [0.15, 2.541, 8.942], [10.208, 7.221, 12.221], [3.524, 4.917, 7.699], [3.116, 3.634, 6.754], [1.368, 9.491, 9.656], [4.098, 6.416, 5.207], [4.013, 2.972, 11.326], [0.769, 2.7, 5.778], [0.456, 8.55, 12.932], [2.774, 8.664, 6.177], [2.64, 6.227, 7.34], [7.696, 1.674, 9.631], [5.498, 5.743, 5.839], [0.18, 3.608, 10.161], [1.29, 6.825, 5.251], [4.812, 10.078, 5.771], [3.425, 6.236, 10.892], [4.719, 3.409, 9.939], [7.99, 5.788, 11.226], [3.166, 0.561, 10.746], [6.309, 0.128, 5.965], [5.06, 5.32, 7.346], [7.15, 6.777, 14.26], [5.206, 7.457, 12.32], [3.595, 4.324, 9.186], [6.863, 2.955, 7.408], [2.055, 2.389, 6.734], [5.134, 2.087, 9.09], [4.011, 3.32, 15.517], [10.346, 6.828, 7.592], [1.585, 2.335, 8.292], [8.13, 5.674, 8.686], [0.527, 9.88, 11.996], [8.164, 1.068, 11.097], [6.126, 4.24, 10.12], [6.619, 6.899, 5.783], [0.091, 10.217, 10.45], [-0.008, 1.118, 9.651], [7.761, 8.188, 12.165], [3.594, 10.123, 8.206], [2.75, 7.057, 5.946], [6.952, 0.967, 12.108], [5.914, 6.814, 9.882], [3.966, 8.649, 10.232], [6.418, 1.572, 5.206], [9.166, 7.465, 5.351], [9.348, 2.043, 11.896], [3.431, 10.082, 6.6], [10.021, 4.987, 5.841], [7.791, 7.989, 6.066], [2.642, 0.963, 6.236], [6.151, 4.342, 5.232], [6.517, 0.387, 7.55], [6.511, 7.825, 13.189], [8.952, 10.156, 10.706], [3.001, 9.836, 9.707], [3.123, 1.713, 11.9], [9.66, 3.036, 7.761], [6.998, 5.581, 9.917], [9.029, 7.041, 8.512], [10.364, 6.546, 5.981], [6.956, 3.012, 5.775], [6.589, 1.735, 8.436], [8.534, 3.008, 5.379], [9.867, 3.431, 6.186], [0.203, 4.295, 12.666], [4.632, 7.296, 10.805], [7.341, 9.453, 5.513], [6.014, 6.792, 23.036], [8.406, 8.541, 21.028], [3.206, -0.209, 22.983], [2.562, 4.728, 15.635], [5.685, 1.542, 21.225], [9.823, -0.212, 21.514], [6.014, -0.208, 23.036], [3.157, 8.542, 21.026], [0.325, 6.656, 17.356], [8.329, 0.32, 14.608], [1.728, 6.611, 15.727], [2.887, 1.527, 19.024], [0.333, 3.227, 17.822], [7.158, 8.541, 22.613], [9.529, -0.157, 19.4], [8.187, 1.512, 18.924], [4.572, 6.792, 21.509], [2.922, 5.136, 13.713], [2.78, 8.494, 18.953], [1.529, 1.613, 17.52], [1.729, -0.238, 19.163], [5.685, 5.041, 21.224], [3.156, 1.543, 21.027], [0.764, -0.212, 23.039], [3.156, 5.045, 21.027], [4.011, 8.291, 17.345], [8.454, 3.292, 22.988], [8.103, 5.03, 18.85], [1.91, 5.039, 22.614], [6.014, 3.293, 23.038], [0.435, 8.54, 21.226], [6.97, 6.798, 19.113], [7.159, 5.041, 22.614], [1.909, 1.539, 22.614], [4.023, 5.278, 17.249], [7.159, 1.54, 22.614], [0.764, 3.29, 23.042], [3.205, 3.291, 22.982], [9.538, 3.266, 19.425], [9.388, 6.872, 15.99], [8.406, 1.542, 21.03], [5.462, 6.805, 17.742], [9.471, 1.605, 17.288], [3.206, 6.792, 22.985], [9.822, 6.789, 21.514], [4.573, 3.292, 21.51], [4.28, -0.307, 19.272], [1.755, 6.753, 19.088], [8.392, 3.181, 14.77], [2.889, 5.028, 18.994], [0.434, 5.039, 21.227], [6.958, -0.066, 18.762], [1.96, 7.971, 13.141], [9.5, 6.836, 19.099], [0.434, 1.54, 21.229], [5.235, -0.303, 17.296], [4.29, 3.35, 19.302], [1.737, 3.296, 19.33], [0.766, 6.789, 23.039], [1.911, 8.538, 22.613], [9.822, 3.289, 21.515], [1.021, 0.16, 15.587], [8.455, 6.792, 22.988], [8.455, -0.21, 22.986], [6.722, 5.231, 17.078], [8.067, 8.637, 18.816], [4.574, -0.207, 21.511], [0.324, -0.122, 17.642], [5.684, 8.542, 21.223], [7.096, 3.184, 18.698], [8.406, 5.043, 21.029], [1.262, 8.564, 17.363], [5.366, 3.243, 17.263], [6.273, 9.137, 14.08], [10.296, 8.79, 14.332], [6.021, 0.734, 14.06], [1.858, 5.801, 12.238], [1.449, 4.886, 17.472], [2.238, 8.69, 15.334], [9.752, 1.703, 14.716], [9.406, 4.732, 17.332], [4.076, 1.452, 17.439], [1.535, 2.175, 12.014], [8.18, 5.207, 15.434], [2.863, 1.477, 15.45], [6.235, 1.082, 16.236], [3.662, 1.309, 13.365], [1.13, 3.229, 15.521], [6.622, 8.442, 17.142], [9.178, 9.179, 17.235], [4.0, 10.106, 15.555], [4.309, 6.747, 19.419], [8.288, 8.687, 15.316]]}, "notes_on_the_results": {"known_limit": "Where our DFT code holds a lanthanide's 4f shell in the core, it uses pslibrary's PAW files with an added f projector. That projector was set by agreement with VASP, so a repeat in VASP isn't wholly independent. "}, "run_times": ["melt and quench of 2 cells with the learned potential PET-MAD, 64 runs (165 atoms): 2,097 to 5,542 s each on 4 vCPUs (AMD EPYC, Intel Xeon).", "r²SCAN relaxation in our DFT code, 128 runs (165 atoms): 341 to 6,477 s each on 16 vCPUs (AMD EPYC, Intel Xeon).", "HSE06 single point in our DFT code, 4 runs (165 atoms): 601 to 777 s each on 16 vCPUs (AMD EPYC)."]}